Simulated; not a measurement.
{"material": "Sr₀.₅Pb₀.₅Zr₀.₇₅Ti₀.₂₅O₃/LaScO₃ on LaScO₃(001)", "family": "junctions of perovskite oxides", "design": {"substrate": "LaScO3", "face": "001", "first": "Sr0.5Pb0.5Zr0.75Ti0.25O3", "second": "LaScO3"}, "junction": "Sr₀.₅Pb₀.₅Zr₀.₇₅Ti₀.₂₅O₃/LaScO₃ on LaScO₃(001)", "structure": "perovskite", "substrate": "LaScO₃", "face": "(001)", "method": {"program": "dft", "version": "0.2.0 for most permittivities and relaxations of superlattices", "settings": "PAW at 520 eV. Each layer is relaxed in r²SCAN as a strained bulk crystal. Its band edges are those of a dielectric-dependent hybrid, which is PBE0 with its share of exact exchange set once to the inverse of the layer's electronic permittivity in r²SCAN. r²SCAN adds the shifts from a finer k-mesh and from spin–orbit coupling. The potentials at the atoms of an r²SCAN superlattice line up the two layers, whose middles are held while the interfaces relax, and the barriers are the mean of its two interfaces'."}, "check_against_measurements": {"summary": "The barrier for holes was compared with five measured junctions (Schafranek et al., 2011; Treske et al., 2015; Baniecki et al., 2017; Kim et al., 2019; Hoffmann et al., 2026), which are too few for a verdict. Two of the five are photoemission values that their authors think 0.3 and 0.4 eV too small, and two more junctions were left out since laboratories disagree. Its mean error was 0.58 eV in a value, more than the measured values' mean size of 0.34 eV, and 0.43 eV in a change between two junctions, which beats predicting no change (0.73 eV) only through one of the five. Two barriers calculated as 1.1 eV were measured as 0.16 and 0.30 eV, and one calculated as −0.54 eV as 0.15 eV. HSE06, which hadn't been chosen beforehand, did better on the same five, with 0.37 eV in a value and 0.16 eV in a change. The barrier for electrons did worse than predicting no change, with a mean error of 1.2 eV on six junctions, whose values were derived from valence offsets and gaps, or from tunnelling fits that their authors call underestimates (Kim et al., 2017 and 2019; Cho et al., 2021). Alloys and the gaps are unchecked.", "properties": {"barrier for holes": {"bar": "missed, with too few cases, an error in a change of 0.43 eV, against a bar of 0.35 and 0.73 for predicting no change, and an error in a value of 0.58 eV, against a bar of 0.17", "least_change_taken_as_resolved": "0.75 eV"}}, "failed": {"barrier for electrons": "an error in a change of 0.83 eV, against a bar of 0.13 and 0.27 for predicting no change"}}, "warnings": "An alloy is one small ordered cell, the interfaces are undoped, and the atoms don't vibrate. Whether a layer could be grown, or would relax its strain, separate or take another structure, is untested. Each bulk layer keeps a centre of inversion, so a ferroelectric is calculated unpolarised. The superlattice's free planes can polarise. In five junctions with a titanate, barring their moves in the plane changed the r²SCAN line-up by up to 0.05 eV. Relaxed in the DFT code's r²SCAN, eleven alloys' lattice constants lay from 0.1% below to 0.8% above the interpolated ones, so an alloy's strains can be out by that much. Two B cations in equal amounts are in rock-salt order, whose gap may be far from a random alloy's. The layers share an AO plane at one interface and a BO₂ plane at the other, and the barriers are the mean of the two. Those planes leave no charge even where the cations' valences differ, so any electron gas is left out.", "definitions": "The barrier for electrons is the second layer's conduction edge less the first's, and that for holes is the first's valence edge less the second's. Of the four methods, the last is the result, and the only one that the check against measurements speaks of. The substrate only sets the lattice in the plane. Strain is positive under tension, against a lattice that in an alloy is interpolated linearly between calculated ones.", "barriers_from_the_first_layer_into_the_second_eV": {"r²SCAN": {"electrons": 1.669, "holes": 0.398}, "HSE06": {"electrons": 1.912, "holes": 0.652}, "dielectric-dependent hybrid": {"electrons": 1.987, "holes": 0.763}, "that hybrid with spin–orbit coupling": {"electrons": 2.014, "holes": 0.759}}, "calculated_alignment": "straddling (type I)", "layers": [{"material": "Sr₀.₅Pb₀.₅Zr₀.₇₅Ti₀.₂₅O₃", "is_an_ordered_model_of_an_alloy": true, "strains_along_the_cell_vectors_in_the_plane_percent": [-0.43, -0.43], "principal_strains_in_the_plane_percent": [-0.43, -0.43], "strain_along_the_growth_percent": 0.57, "mean_bonds_A": {"Zr–O": 2.094, "Ti–O": 1.987}, "mean_B_O_B_angles_degrees": {"in the plane": 159.3, "across the plane": 161.5}, "electronic_permittivity_r2scan": 5.37, "share_of_exact_exchange": 0.186, "orbitals_of_the_edges_r2scan": {"valence": {"O 2p": 0.767, "Pb 6s": 0.226}, "conduction": {"O 2p": 0.016, "Zr 4d": 0.254, "Ti 3d": 0.708, "Pb 6p": 0.016}}, "gap_eV": {"r²SCAN": 2.369, "HSE06": 3.212, "dielectric-dependent hybrid": 3.423, "that hybrid with spin–orbit coupling": 3.396}, "structure_before_relaxing_A": {"symbols": ["O", "O", "O", "O", "O", "O", "O", "O", "O", "O", "O", "O", "Zr", "Zr", "Zr", "Ti", "Sr", "Pb", "Sr", "Pb"], "cell": [[5.733, 0.0, 0.0], [0.0, 5.733, 0.0], [0.0, 0.0, 8.164287]], "positions": [[1.289925, 1.576575, -0.204108], [4.156425, 1.289925, 0.204108], [1.576575, 4.443075, -0.204108], [4.443075, 4.156425, 0.204108], [0.286649, 0.0, 2.041072], [2.579851, 2.8665, 2.041072], [1.289925, 1.576575, 4.286252], [4.156425, 1.289925, 3.878035], [1.576575, 4.443075, 4.286252], [4.443075, 4.156425, 3.878035], [-0.286649, 0.0, 6.123215], [3.153149, 2.8665, 6.123215], [0.0, 0.0, 0.0], [2.8665, 2.8665, 0.0], [0.0, 0.0, 4.082144], [2.8665, 2.8665, 4.082144], [2.8665, 0.0, 2.041072], [0.0, 2.8665, 2.041072], [2.8665, 0.0, 6.123215], [0.0, 2.8665, 6.123215]]}, "structure_after_relaxing_A": {"symbols": ["O", "O", "O", "O", "O", "O", "O", "O", "O", "O", "O", "O", "Zr", "Zr", "Zr", "Ti", "Sr", "Pb", "Sr", "Pb"], "cell": [[5.733, 0.0, 0.0], [0.0, 5.733, 0.0], [0.010893, -0.004222, 8.189457]], "positions": [[1.176147, 1.700737, 7.888817], [3.993611, 1.132188, 0.193295], [1.750282, 4.59659, 7.996162], [4.567745, 4.028041, 0.30064], [0.345313, 0.08015, 2.055457], [2.554502, 2.870885, 2.119006], [1.426557, 1.534862, 4.364177], [4.157024, 1.373941, 3.899129], [1.586869, 4.354837, 4.290328], [4.317336, 4.193916, 3.82528], [5.39858, -0.084372, 6.134], [3.189391, 2.857893, 6.070451], [0.0, -0.0, -0.0], [2.8665, 2.8665, -0.0], [0.005446, -0.002111, 4.094729], [2.871946, 2.864389, 4.094729], [2.879117, -0.103975, 2.109344], [-0.004123, 2.808092, 2.118586], [2.864776, 0.099754, 6.080113], [0.015016, 2.920687, 6.070871]]}}, {"material": "LaScO₃", "is_an_ordered_model_of_an_alloy": false, "strains_along_the_cell_vectors_in_the_plane_percent": [0.0, 0.0], "principal_strains_in_the_plane_percent": [0.0, 0.0], "strain_along_the_growth_percent": -0.12, "mean_bonds_A": {"Sc–O": 2.104}, "mean_B_O_B_angles_degrees": {"in the plane": 149.3, "across the plane": 147.5}, "electronic_permittivity_r2scan": 4.64, "share_of_exact_exchange": 0.216, "orbitals_of_the_edges_r2scan": {"valence": {"O 2p": 0.96, "La 5p": 0.011, "La 5d": 0.019, "La 4f": 0.006}, "conduction": {"O 2p": 0.022, "Sc 3d": 0.63, "La 5d": 0.099, "La 4f": 0.249}}, "gap_eV": {"r²SCAN": 4.437, "HSE06": 5.776, "dielectric-dependent hybrid": 6.172, "that hybrid with spin–orbit coupling": 6.168}, "structure_before_relaxing_A": {"symbols": ["O", "O", "O", "O", "O", "O", "O", "O", "O", "O", "O", "O", "Sc", "Sc", "Sc", "Sc", "La", "La", "La", "La"], "cell": [[5.733, 0.0, 0.0], [0.0, 5.733, 0.0], [0.0, 0.0, 8.107]], "positions": [[1.289925, 1.576575, -0.202692], [4.156425, 1.289925, 0.202692], [1.576575, 4.443075, -0.202692], [4.443075, 4.156425, 0.202692], [0.286626, 0.0, 2.02675], [2.579874, 2.8665, 2.02675], [1.289925, 1.576575, 4.256192], [4.156425, 1.289925, 3.850808], [1.576575, 4.443075, 4.256192], [4.443075, 4.156425, 3.850808], [-0.286626, 0.0, 6.08025], [3.153126, 2.8665, 6.08025], [0.0, 0.0, 0.0], [2.8665, 2.8665, 0.0], [0.0, 0.0, 4.0535], [2.8665, 2.8665, 4.0535], [2.8665, 0.0, 2.02675], [0.0, 2.8665, 2.02675], [2.8665, 0.0, 6.08025], [0.0, 2.8665, 6.08025]]}, "structure_after_relaxing_A": {"symbols": ["O", "O", "O", "O", "O", "O", "O", "O", "O", "O", "O", "O", "Sc", "Sc", "Sc", "Sc", "La", "La", "La", "La"], "cell": [[5.733, 0.0, 0.0], [0.0, 5.733, 0.0], [0.0, 0.0, 8.097501]], "positions": [[1.182107, 1.69116, 7.6738], [4.048607, 1.17534, 0.423701], [1.684393, 4.55766, 7.6738], [4.550893, 4.04184, 0.423701], [0.56364, 0.175148, 2.024375], [2.30286, 3.041648, 2.024375], [1.182107, 1.69116, 4.472452], [4.048607, 1.17534, 3.625049], [1.684393, 4.55766, 4.472452], [4.550893, 4.04184, 3.625049], [5.16936, -0.175148, 6.073126], [3.43014, 2.691352, 6.073126], [0.0, 0.0, -0.0], [2.8665, 2.8665, -0.0], [0.0, 0.0, 4.048751], [2.8665, 2.8665, 4.048751], [2.921745, -0.229547, 2.024375], [-0.055245, 2.636953, 2.024375], [2.811255, 0.229547, 6.073126], [0.055245, 3.096047, 6.073126]]}}], "superlattice": {"thicknesses_A": {"LaScO₃": 22.3, "Sr₀.₅Pb₀.₅Zr₀.₇₅Ti₀.₂₅O₃": 26.6}, "atoms_held": [1, 3, 6, 8, 11, 14, 17, 20, 23, 26, 29, 31, 34, 36, 39, 42, 45, 48, 51, 53, 56, 59, 63, 66, 70, 73, 76, 79, 82, 85, 89, 92, 95, 98, 102, 105, 108, 111, 115, 118], "structure_before_relaxing_A": {"symbols": ["O", "O", "O", "O", "O", "O", "O", "O", "O", "O", "O", "O", "O", "O", "O", "O", "O", "O", "O", "O", "O", "O", "O", "O", "O", "O", "O", "O", "O", "O", "O", "O", "O", "Sc", "Sc", "Sc", "Sc", "Sc", "Sc", "Sc", "Sc", "Sc", "Sc", "Sc", "La", "La", "La", "La", "La", "La", "La", "La", "La", "La", "La", "O", "O", "O", "O", "O", "O", "O", "O", "O", "O", "O", "O", "O", "O", "O", "O", "O", "O", "O", "O", "O", "O", "O", "O", "O", "O", "O", "O", "O", "O", "O", "O", "O", "O", "O", "O", "O", "O", "O", "Zr", "Zr", "Zr", "Zr", "Zr", "Zr", "Zr", "Zr", "Zr", "Zr", "Ti", "Ti", "Ti", "Sr", "Sr", "Sr", "Pb", "Pb", "Pb", "Sr", "Sr", "Sr", "Sr", "Pb", "Pb", "Pb"], "cell": [[5.733, 0.0, 0.0], [0.0, 5.733, 0.0], [0.035402, -0.013722, 48.883863]], "positions": [[1.217509, 1.677438, 48.460162], [1.182107, 1.69116, 7.6738], [1.182107, 1.69116, 15.771301], [4.048607, 1.17534, 8.521202], [4.048607, 1.17534, 16.618703], [1.719795, 4.543938, 48.460162], [1.684393, 4.55766, 7.6738], [1.684393, 4.55766, 15.771301], [4.550893, 4.04184, 8.521202], [4.550893, 4.04184, 16.618703], [0.56364, 0.175148, 2.024375], [0.56364, 0.175148, 10.121876], [0.56364, 0.175148, 18.219377], [2.30286, 3.041648, 2.024375], [2.30286, 3.041648, 10.121876], [2.30286, 3.041648, 18.219377], [1.182107, 1.69116, 4.472452], [1.182107, 1.69116, 12.569953], [1.182107, 1.69116, 20.667454], [4.048607, 1.17534, 3.625049], [4.048607, 1.17534, 11.72255], [4.048607, 1.17534, 19.820051], [1.684393, 4.55766, 4.472452], [1.684393, 4.55766, 12.569953], [1.684393, 4.55766, 20.667454], [4.550893, 4.04184, 3.625049], [4.550893, 4.04184, 11.72255], [4.550893, 4.04184, 19.820051], [5.16936, 5.557852, 6.073126], [5.16936, 5.557852, 14.170627], [3.43014, 2.691352, 6.073126], [3.43014, 2.691352, 14.170627], [3.43014, 2.691352, 22.268128], [-0.0, -0.0, -0.0], [5.733, -0.0, 8.097501], [5.733, -0.0, 16.195002], [2.8665, 2.8665, 8.097501], [2.8665, 2.8665, 16.195002], [5.733, -0.0, 4.048751], [5.733, -0.0, 12.146252], [5.733, -0.0, 20.243753], [2.8665, 2.8665, 4.048751], [2.8665, 2.8665, 12.146252], [2.8665, 2.8665, 20.243753], [2.921745, 5.503453, 2.024375], [2.921745, 5.503453, 10.121876], [2.921745, 5.503453, 18.219377], [5.677755, 2.636953, 2.024375], [5.677755, 2.636953, 10.121876], [5.677755, 2.636953, 18.219377], [2.811255, 0.229547, 6.073126], [2.811255, 0.229547, 14.170627], [0.055245, 3.096047, 6.073126], [0.055245, 3.096047, 14.170627], [0.055245, 3.096047, 22.268128], [1.167977, 1.703903, 24.014852], [1.17887, 1.699681, 32.204309], [1.189763, 1.695459, 40.393766], [3.996334, 1.131132, 24.508787], [4.007227, 1.12691, 32.698244], [4.01812, 1.122688, 40.887701], [3.993611, 1.132188, 0.193295], [1.742112, 4.599756, 24.122197], [1.753005, 4.595534, 32.311654], [1.763898, 4.591312, 40.501111], [4.570468, 4.026985, 24.616132], [4.581361, 4.022763, 32.805589], [4.592254, 4.018541, 40.995046], [4.567745, 4.028041, 0.30064], [0.348036, 0.079094, 26.370949], [0.358929, 0.074872, 34.560406], [0.369822, 0.07065, 42.749863], [2.557225, 2.869829, 26.434498], [2.568118, 2.865607, 34.623955], [2.579011, 2.861385, 42.813412], [1.42928, 1.533806, 28.679669], [1.440173, 1.529584, 36.869126], [1.451066, 1.525362, 45.058583], [4.159747, 1.372885, 28.214621], [4.17064, 1.368663, 36.404078], [4.181533, 1.364441, 44.593535], [1.589592, 4.353781, 28.60582], [1.600485, 4.349559, 36.795277], [1.611378, 4.345337, 44.984734], [4.320059, 4.19286, 28.140772], [4.330952, 4.188638, 36.330229], [4.341845, 4.184416, 44.519686], [5.39041, 5.651794, 22.260035], [5.401303, 5.647572, 30.449492], [5.412196, 5.64335, 38.638949], [5.423089, 5.639128, 46.828406], [3.192114, 2.856837, 30.385943], [3.203007, 2.852615, 38.5754], [3.2139, 2.848393, 46.764857], [5.735723, -0.001056, 24.315492], [5.746616, -0.005278, 32.504949], [5.757509, -0.0095, 40.694406], [2.869223, 2.865444, 24.315492], [2.880116, 2.861222, 32.504949], [2.891009, 2.857, 40.694406], [2.8665, 2.8665, -0.0], [5.741169, -0.003167, 28.410221], [5.752062, -0.007389, 36.599678], [5.762955, -0.011611, 44.789135], [2.874669, 2.863333, 28.410221], [2.885562, 2.859111, 36.599678], [2.896455, 2.854889, 44.789135], [2.88184, 5.627969, 26.424836], [2.892733, 5.623747, 34.614293], [2.903626, 5.619525, 42.80375], [5.7316, 2.807036, 26.434078], [5.742493, 2.802814, 34.623535], [5.753386, 2.798592, 42.812992], [2.856606, 0.10292, 22.206148], [2.867499, 0.098698, 30.395605], [2.878392, 0.094476, 38.585062], [2.889285, 0.090254, 46.774519], [5.750739, 2.919631, 30.386363], [0.028632, 2.915409, 38.57582], [0.039525, 2.911187, 46.765277]]}, "structure_after_relaxing_A": {"symbols": ["O", "O", "O", "O", "O", "O", "O", "O", "O", "O", "O", "O", "O", "O", "O", "O", "O", "O", "O", "O", "O", "O", "O", "O", "O", "O", "O", "O", "O", "O", "O", "O", "O", "Sc", "Sc", "Sc", "Sc", "Sc", "Sc", "Sc", "Sc", "Sc", "Sc", "Sc", "La", "La", "La", "La", "La", "La", "La", "La", "La", "La", "La", "O", "O", "O", "O", "O", "O", "O", "O", "O", "O", "O", "O", "O", "O", "O", "O", "O", "O", "O", "O", "O", "O", "O", "O", "O", "O", "O", "O", "O", "O", "O", "O", "O", "O", "O", "O", "O", "O", "O", "Zr", "Zr", "Zr", "Zr", "Zr", "Zr", "Zr", "Zr", "Zr", "Zr", "Ti", "Ti", "Ti", "Sr", "Sr", "Sr", "Pb", "Pb", "Pb", "Sr", "Sr", "Sr", "Sr", "Pb", "Pb", "Pb"], "cell": [[5.733, 0.0, 0.0], [0.0, 5.733, 0.0], [0.035402, -0.013722, 48.883863]], "positions": [[1.190594, 1.736786, 48.660163], [1.182107, 1.69116, 7.6738], [1.178585, 1.691677, 15.765638], [4.048607, 1.17534, 8.521202], [4.042217, 1.170746, 16.613619], [1.836413, 4.64503, 48.647168], [1.684393, 4.55766, 7.6738], [1.682493, 4.557881, 15.769312], [4.550893, 4.04184, 8.521202], [4.548046, 4.043092, 16.622442], [0.541886, 0.1693, 2.037839], [0.56364, 0.175148, 10.121876], [0.555452, 0.175223, 18.208256], [2.342932, 3.023512, 2.019038], [2.30286, 3.041648, 10.121876], [2.308958, 3.027987, 18.206606], [1.185955, 1.698965, 4.462127], [1.182107, 1.69116, 12.569953], [1.138093, 1.705399, 20.614377], [4.05836, 1.188626, 3.634408], [4.048607, 1.17534, 11.72255], [4.047413, 1.185211, 19.813753], [1.692759, 4.563836, 4.464332], [1.684393, 4.55766, 12.569953], [1.603803, 4.486649, 20.600937], [4.555387, 4.045514, 3.638106], [4.550893, 4.04184, 11.72255], [4.523485, 4.043221, 19.85649], [5.171159, 5.558871, 6.076699], [5.16936, 5.557852, 14.170627], [3.431403, 2.692909, 6.076232], [3.43014, 2.691352, 14.170627], [3.378592, 2.756766, 22.305463], [0.045384, -0.045138, -0.00445], [5.733, 0.0, 8.097501], [5.72869, 0.002543, 16.190805], [2.8665, 2.8665, 8.097501], [2.865374, 2.864827, 16.192465], [5.7304, -0.000989, 4.053347], [5.733, -0.0, 12.146252], [5.737484, 0.002649, 20.218473], [2.880482, 2.875981, 4.060185], [2.8665, 2.8665, 12.146252], [2.834426, 2.851074, 20.227978], [2.911736, 5.532298, 2.022243], [2.921745, 5.503453, 10.121876], [2.915257, 5.502544, 18.220664], [5.690038, 2.623874, 2.034895], [5.677755, 2.636953, 10.121876], [5.674205, 2.644669, 18.22677], [2.813561, 0.230558, 6.075623], [2.811255, 0.229547, 14.170627], [0.057976, 3.095681, 6.073515], [0.055245, 3.096047, 14.170627], [0.035713, 3.112646, 22.161107], [1.165962, 1.67917, 23.908146], [1.17887, 1.699681, 32.204309], [1.160079, 1.715589, 40.417362], [3.966941, 1.109361, 24.619027], [4.007227, 1.12691, 32.698244], [3.995022, 1.111368, 40.864787], [4.091315, 1.2562, 0.42845], [1.616887, 4.483738, 23.967402], [1.753005, 4.595534, 32.311654], [1.754999, 4.59795, 40.507596], [4.555481, 4.015568, 24.596528], [4.581361, 4.022763, 32.805589], [4.577866, 4.023783, 40.985952], [4.515981, 4.101192, 0.4518], [0.371876, -0.142161, 26.368929], [0.358929, 0.074872, 34.560406], [0.340369, 0.160954, 42.756786], [2.583154, 2.927692, 26.457722], [2.568118, 2.865607, 34.623955], [2.559217, 2.856698, 42.797441], [1.49061, 1.492436, 28.639078], [1.440173, 1.529584, 36.869126], [1.419841, 1.536697, 45.028648], [4.189178, 1.3672, 28.221515], [4.17064, 1.368663, 36.404078], [4.159185, 1.386948, 44.544806], [1.610969, 4.338657, 28.651135], [1.600485, 4.349559, 36.795277], [1.581975, 4.349282, 44.960112], [4.354075, 4.183035, 28.15006], [4.330952, 4.188638, 36.330229], [4.261534, 4.233306, 44.576767], [5.272982, 5.56277, 22.293254], [5.408948, 5.575362, 30.444227], [5.412196, 5.64335, 38.638949], [5.409805, 5.911899, 46.82655], [3.220252, 2.853503, 30.397297], [3.203007, 2.852615, 38.5754], [3.170731, 2.780174, 46.747975], [5.694158, 0.057346, 24.292775], [5.746616, -0.005278, 32.504949], [5.745752, -0.026402, 40.696048], [2.865582, 2.866807, 24.323585], [2.880116, 2.861222, 32.504949], [2.899367, 2.853604, 40.687956], [2.86084, 2.88049, -0.064122], [5.741391, 0.068569, 28.404952], [5.752062, -0.007389, 36.599678], [5.756155, -0.107605, 44.81249], [2.842, 2.899254, 28.40821], [2.885562, 2.859111, 36.599678], [2.924733, 2.802664, 44.765857], [2.87484, 5.657344, 26.496365], [2.892733, 5.623747, 34.614293], [2.895413, 5.594163, 42.789052], [5.670079, 3.011548, 26.447604], [5.742493, 2.802814, 34.623535], [5.831656, 2.677953, 42.810139], [2.807777, 0.183362, 22.196589], [2.866264, 0.121795, 30.415058], [2.878392, 0.094476, 38.585062], [2.89652, 0.025792, 46.706984], [5.69488, 3.00506, 30.397665], [0.028632, 2.915409, 38.57582], [0.094465, 2.642017, 46.771087]]}}, "run_times": ["r²SCAN relaxation of a strained layer in the DFT code, 4 runs (20 atoms): 45 to 121 s each on 16 vCPUs (Intel Xeon).", "r²SCAN bands and permittivity of a strained layer in the DFT code, 2 runs (20 atoms): 61 to 237 s each on 16 vCPUs (AMD EPYC, Intel Xeon).", "r²SCAN, HSE06, dielectric-dependent hybrid and spin–orbit levels of a strained layer in the DFT code, 2 runs (20 atoms): 133 to 319 s each on 16 vCPUs (AMD EPYC, Intel Xeon).", "r²SCAN relaxation of the superlattice (120 atoms): 369 s on 16 vCPUs (Intel Xeon)."]}